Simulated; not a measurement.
{"series": "A metal's adatom takes a ligand from the terrace and desorbs (the metal and its face: Pd on Pd(111); the atoms of that element that it already has: 1; its other ligands, which are O atoms: 0; the atoms of that element on the cell's terrace: 4)", "what_changes": "the element that it takes", "about": "These values are gathered from the members' own records, and the series may have further members that aren't given here. A pair of members is compared in the methods that have both. The methods disagree on it if two put it in opposite orders, each by more than any stated margin, and it's otherwise too close to tell if one is within that margin. Signs are counted likewise. A percentage is null where the mean size is within the margin. Agreement between methods doesn't show that they're right.", "quantities": [{"quantity": "the barrier to the ligand's uptake, from the lowest earlier minimum, in eV", "methods_and_checks": ["Plane-wave PAW DFT on slabs in the DFT code, with no zero-point terms. A learned potential proposed the structures, r²SCAN+rVV10 converged them, and any other method is a single point on those. This sort of step hasn't been checked against measurements. In a related check of 14 measured bonds of H, O, Cl and I atoms to metals, r²SCAN+rVV10 overbound by a mean 12% (28% in the four with a halogen), where RPBE erred by 5%. The methods' agreement is therefore also counted without them. Each member's path starts from just one arrangement. So a difference of several tenths of an eV, or as much as a barrier itself, may only reflect the side from which the ligand comes, or a missed path."], "members": [{"member": "F", "note": "Its own record lists a doubt. The barrier's saddle is that of the approach across the terrace, with the new bond's atoms still 3.0 Å apart. Its path ends 0.15 eV above the lowest adsorbed product found.", "r²SCAN+rVV10": 0.0, "rev-vdW-DF2": 0.0, "RPBE": -0.01}, {"member": "Cl", "note": "Its own record lists a doubt. The barrier's saddle is that of the approach across the terrace, with the new bond's atoms still 3.8 Å apart. Its path ends 0.23 eV above the lowest adsorbed product found.", "r²SCAN+rVV10": 0.05, "rev-vdW-DF2": 0.04, "RPBE": 0.01}, {"member": "Br", "note": "Its own record lists a doubt. The barrier's saddle is that of the approach across the terrace, with the new bond's atoms still 3.7 Å apart.", "r²SCAN+rVV10": 0.04, "rev-vdW-DF2": 0.03, "RPBE": 0.01}], "agreement": {"margin": 0.03, "rev-vdW-DF2 against r²SCAN+rVV10": {"on_each_member's_sign": {"agree": 1, "disagree": 0, "too_close_to_tell": 2}, "on_each_pair's_order": {"agree": 1, "disagree": 0, "too_close_to_tell": 2}, "mean_difference": -0.00667, "mean_absolute_difference_as_percent_of_the_mean_size": null, "mean_absolute_difference_in_changes_between_members_as_percent_of_their_mean_size": 20.0}, "RPBE against r²SCAN+rVV10": {"on_each_member's_sign": {"agree": 0, "disagree": 0, "too_close_to_tell": 3}, "on_each_pair's_order": {"agree": 0, "disagree": 0, "too_close_to_tell": 3}, "mean_difference": -0.0267, "mean_absolute_difference_as_percent_of_the_mean_size": null, "mean_absolute_difference_in_changes_between_members_as_percent_of_their_mean_size": 60.0}}}, {"quantity": "the reaction energy of the ligand's uptake, to the lowest adsorbed product found, in eV", "methods_and_checks": ["Plane-wave PAW DFT on slabs in the DFT code, with no zero-point terms. A learned potential proposed the structures, r²SCAN+rVV10 converged them, and any other method is a single point on those. This sort of step hasn't been checked against measurements. In a related check of 14 measured bonds of H, O, Cl and I atoms to metals, r²SCAN+rVV10 overbound by a mean 12% (28% in the four with a halogen), where RPBE erred by 5%. The methods' agreement is therefore also counted without them."], "members": [{"member": "F", "note": "Its own record lists a doubt.", "r²SCAN+rVV10": -0.92, "rev-vdW-DF2": -0.9, "RPBE": -0.93}, {"member": "Cl", "note": "Its own record lists a doubt.", "r²SCAN+rVV10": -0.68, "rev-vdW-DF2": -0.54, "RPBE": -0.57}, {"member": "Br", "note": "Its own record lists a doubt.", "r²SCAN+rVV10": -0.53, "rev-vdW-DF2": -0.41, "RPBE": -0.45}], "agreement": {"margin": 0.03, "rev-vdW-DF2 against r²SCAN+rVV10": {"on_each_member's_sign": {"agree": 3, "disagree": 0}, "on_each_pair's_order": {"agree": 3, "disagree": 0}, "mean_difference": 0.0933, "mean_absolute_difference_as_percent_of_the_mean_size": 13.1, "mean_absolute_difference_in_changes_between_members_as_percent_of_their_mean_size": 30.8}, "RPBE against r²SCAN+rVV10": {"on_each_member's_sign": {"agree": 3, "disagree": 0}, "on_each_pair's_order": {"agree": 3, "disagree": 0}, "mean_difference": 0.06, "mean_absolute_difference_as_percent_of_the_mean_size": 9.4, "mean_absolute_difference_in_changes_between_members_as_percent_of_their_mean_size": 30.8}}}, {"quantity": "the desorption energy of the lowest adsorbed product found, in eV", "methods_and_checks": ["Plane-wave PAW DFT on slabs in the DFT code, with no zero-point terms. A learned potential proposed the structures, r²SCAN+rVV10 converged them, and any other method is a single point on those. This sort of step hasn't been checked against measurements. In a related check of 14 measured bonds of H, O, Cl and I atoms to metals, r²SCAN+rVV10 overbound by a mean 12% (28% in the four with a halogen), where RPBE erred by 5%. The methods' agreement is therefore also counted without them."], "members": [{"member": "F", "note": "Its own record lists a doubt.", "r²SCAN+rVV10": 3.49, "rev-vdW-DF2": 2.99, "RPBE": 1.84}, {"member": "Cl", "note": "Its own record lists a doubt.", "r²SCAN+rVV10": 4.21, "rev-vdW-DF2": 3.66, "RPBE": 2.17}, {"member": "Br", "note": "Its own record lists a doubt.", "r²SCAN+rVV10": 4.24, "rev-vdW-DF2": 3.72, "RPBE": 2.09}], "agreement": {"margin": 0.03, "all methods but RPBE": {"on_each_member's_sign": {"agree": 3, "disagree": 0}, "on_each_pair's_order": {"agree": 2, "disagree": 0, "too_close_to_tell": 1}}, "all methods": {"on_each_member's_sign": {"agree": 3, "disagree": 0}, "on_each_pair's_order": {"agree": 2, "disagree": 1}}, "rev-vdW-DF2 against r²SCAN+rVV10": {"on_each_member's_sign": {"agree": 3, "disagree": 0}, "on_each_pair's_order": {"agree": 2, "disagree": 0, "too_close_to_tell": 1}, "mean_difference": -0.523, "mean_absolute_difference_as_percent_of_the_mean_size": 13.1, "mean_absolute_difference_in_changes_between_members_as_percent_of_their_mean_size": 6.7}, "RPBE against r²SCAN+rVV10": {"on_each_member's_sign": {"agree": 3, "disagree": 0}, "on_each_pair's_order": {"agree": 2, "disagree": 0, "too_close_to_tell": 1}, "mean_difference": -1.95, "mean_absolute_difference_as_percent_of_the_mean_size": 48.9, "mean_absolute_difference_in_changes_between_members_as_percent_of_their_mean_size": 66.7}}}, {"quantity": "the reaction energy, to the product in the gas, in eV", "methods_and_checks": ["Plane-wave PAW DFT on slabs in the DFT code, with no zero-point terms. A learned potential proposed the structures, r²SCAN+rVV10 converged them, and any other method is a single point on those. This sort of step hasn't been checked against measurements. In a related check of 14 measured bonds of H, O, Cl and I atoms to metals, r²SCAN+rVV10 overbound by a mean 12% (28% in the four with a halogen), where RPBE erred by 5%. The methods' agreement is therefore also counted without them."], "members": [{"member": "F", "note": "Its own record lists a doubt.", "r²SCAN+rVV10": 2.57, "rev-vdW-DF2": 2.08, "RPBE": 0.91}, {"member": "Cl", "note": "Its own record lists a doubt.", "r²SCAN+rVV10": 3.52, "rev-vdW-DF2": 3.12, "RPBE": 1.61}, {"member": "Br", "note": "Its own record lists a doubt.", "r²SCAN+rVV10": 3.71, "rev-vdW-DF2": 3.31, "RPBE": 1.63}], "agreement": {"margin": 0.03, "all methods but RPBE": {"on_each_member's_sign": {"agree": 3, "disagree": 0}, "on_each_pair's_order": {"agree": 3, "disagree": 0}}, "all methods": {"on_each_member's_sign": {"agree": 3, "disagree": 0}, "on_each_pair's_order": {"agree": 2, "disagree": 0, "too_close_to_tell": 1}}, "rev-vdW-DF2 against r²SCAN+rVV10": {"on_each_member's_sign": {"agree": 3, "disagree": 0}, "on_each_pair's_order": {"agree": 3, "disagree": 0}, "mean_difference": -0.43, "mean_absolute_difference_as_percent_of_the_mean_size": 13.2, "mean_absolute_difference_in_changes_between_members_as_percent_of_their_mean_size": 7.9}, "RPBE against r²SCAN+rVV10": {"on_each_member's_sign": {"agree": 3, "disagree": 0}, "on_each_pair's_order": {"agree": 2, "disagree": 0, "too_close_to_tell": 1}, "mean_difference": -1.88, "mean_absolute_difference_as_percent_of_the_mean_size": 57.7, "mean_absolute_difference_in_changes_between_members_as_percent_of_their_mean_size": 36.8}}}]}